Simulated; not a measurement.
{"formula": "OsHCl6", "space_group": "P-1", "property": "relaxed structure and formation energy", "method": {"name": "r²SCAN+rVV10", "program": "dft", "known_error": "On molecular and organic crystals with hydrogen in our tests, none with a Hubbard U, it put 14 formation energies 0.1 eV per atom below their measured enthalpies, and made volumes 5% too small, on average. Its competing phases and elements may have used any of our builds. Put on one zero, their energies agreed within 0.13 meV per atom in nine of ten, but about one magnetic run in fifty ended in another state."}, "notes": ["The values with spin–orbit coupling rest on a further run, with no atom moved and the spins started along c. All the others leave it out.", "The hull is built from a list of measured and predicted phases of these elements, in the same method. Most of those were relaxed by a learned potential and then loosely by DFT, which in a few left the potential's cell as it was.", "In our tests the cohesive energies of 22 transition metals missed by 0.4 eV per atom on average, and a compound carries its elements' errors in proportion.", "A label such as Cl1 counts that element's sites, in the structure's order.", "The formation energy is relative to hcp Os, H₂ molecules and Cl₂ molecules.", "Our list of phases has no other structure of this formula, so none was compared.", "Its gap is called direct or indirect in the zone of the magnetic cell, which is twice as large as the crystal's primitive cell and folds its bands.", "Without a U, the gap in r²SCAN+rVV10 of a compound with moments on an open d shell can be several times too narrow.", "The magnetic orders were compared without spin–orbit coupling, which is strong on Os, and can change which is lowest.", "r²SCAN+rVV10 can choose the wrong magnetic order, or give one to a crystal that really has none."], "structure": {"cell": {"a": 6.037, "b": 6.112, "c": 6.705, "alpha": 88.5, "beta": 61.13, "gamma": 59.13}, "sites": [["Os", "1a", 0, 0, 0], ["H", "1d", 0.5, 0, 0], ["Cl", "2i", 0.1433, 0.233, 0.7594], ["Cl", "2i", 0.1865, 0.0681, 0.216], ["Cl", "2i", 0.4725, 0.6155, 0.7483]], "relaxed_in": "r²SCAN+rVV10", "before_relaxation": {"source": "a calculated one from the Open Quantum Materials Database", "space_group": "P-1", "cell": {"a": 6.135, "b": 6.292, "c": 6.722, "alpha": 87.67, "beta": 64.76, "gamma": 61.1}, "sites": [["Os", "1a", 0, 0, 0], ["H", "1d", 0.5, 0, 0], ["Cl", "2i", 0.1288, 0.2311, 0.7568], ["Cl", "2i", 0.2155, 0.0545, 0.2014], ["Cl", "2i", 0.4137, 0.6486, 0.7702]]}}, "values": {"formation_energy_eV_per_atom": -0.641, "energy_above_hull_meV_per_atom": 23, "cohesive_energy_eV_per_atom": 2.99, "band_gap_eV": 0.81, "gap_is_direct": false, "least_direct_gap_eV": 0.86, "density_g_per_cm3": 3.77, "volume_Å3_per_atom": 22.21, "magnetic_order": "antiferromagnetic", "kind_of_order_is_decided_in_this_method": true, "net_moment_μB_per_formula_unit": 0.0, "formation_energy_with_spin_orbit_eV_per_atom": -0.643, "band_gap_with_spin_orbit_eV": 0.72, "dimensions_of_bonding": 1, "is_polar": false, "nearest_neighbours_Å": {"H–Cl": 1.56, "Os–Cl": 2.28}, "neighbours": {"Os": "6 Cl (4 at 2.28 and 2 at 2.37 Å) [OsCl₆ octahedron]", "H": "2 Cl at 1.56 Å (180° apart)", "Cl1": "1 Os at 2.28 Å", "Cl2": "1 H at 1.56 Å and 1 Os at 2.37 Å", "Cl3": "1 Os at 2.28 Å"}, "lowest_mixture_of_other_formulas": [{"formula": "OsCl5", "space_group": "P-1", "share_of_atoms": 0.75, "formation_energy_eV_per_atom": -0.674, "structure_is_from": "OQMD"}, {"formula": "HCl", "space_group": "Cmc2_1", "share_of_atoms": 0.25, "formation_energy_eV_per_atom": -0.632, "structure_is_from": "the Materials Project"}], "energy_above_that_mixture_meV_per_atom": 23}, "notes_on_the_results": {"notes": ["DFT reaches this structure both by itself and after a learned potential has taken the relaxation's first steps. No distortion of lower symmetry was looked for, except any that an order of spins or orbitals brings, so the crystal may be unstable against one.", "The strongest bonds, judged by their lengths, form chains, and the shortest contact between those is Cl–Cl at 3.45 Å."]}, "run_times": {"relaxation_and_ground_state": ["The learned potential PET-MAD, first guess at the structure, which DFT may not use (8 atoms): 14 s on 4 vCPUs (AMD EPYC).", "r²SCAN+rVV10 single point, 3 runs (8 atoms): from 11 s (5×5×5 k-mesh, light settings) to 16 s (60 k-points, spin-polarised) on 4 vCPUs (Intel Xeon), summing to 40 s.", "r²SCAN+rVV10 single point, 21 runs (spin-polarised): from 5 s (8 atoms, 144 k-points, light settings) to 22 s (8 atoms, 6×6×6 k-mesh) on 16 vCPUs, summing to 3.1 min.", "r²SCAN+rVV10 relaxation, 5 runs (spin-polarised): from 9 s (8 atoms, 60 k-points, 2 steps) to 24 s (16 atoms, 108 k-points, 6 steps) on 16 vCPUs, summing to 75 s.", "r²SCAN+rVV10 single point with band energies, 3 runs (16 atoms, spin-polarised): from 9 s (36 k-points, bands at 12 k-points) to 30 s (108 k-points, bands at 203 k-points) on 16 vCPUs, summing to 53 s.", "r²SCAN+rVV10+SOC single point with band energies (16 atoms, 36 k-points, bands at 12 k-points): 23 s on 16 vCPUs (Intel Xeon).", "Together these used 94 vCPU-minutes."]}}